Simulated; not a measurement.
{"formula": "MgFeGa", "space_group": "P4/nmm", "property": "electric field gradients and quadrupole couplings", "method": {"name": "r²SCAN", "program": "dft", "known_error": "In our tests on 74 crystals, none a known magnet or with a U, 83 quadrupole couplings lay typically 10% from the measured ones, but small ones can be far off, and in four salts with nearly degenerate d orbitals Fe's Mössbauer splittings were mostly 1.6 to 3 times too large."}, "notes": ["The gradients are for atoms at rest. Vzz is the tensor's principal value of largest size. A coupling is the size of eQVzz/h, for the isotope's tabulated quadrupole moment Q (Stone, IAEA, INDC(NDS)-0833, 2021).", "The gradients are those of the magnetic state, whose order, uneven filling of the orbitals or slight distortion can give a site a gradient or an asymmetry that the structure's symmetry forbids. Where it makes a site's atoms differ, the largest is given. An NQR line leaves out the hyperfine field of that order, which would split it.", "The remaining notes are on the crystal's structure and ground state.", "r²SCAN puts the magnetic metals Cr, Fe and Co too low in energy beside many of their compounds, so one that has been made can seem unstable, most of all where that element is among its competing phases.", "r²SCAN can give a metal moments that are too large, or that the real one lacks, and can choose the wrong order."], "caution": "Some of these results are doubtful; see the notes after them.", "structure": {"origin_choice": 2, "cell": {"a": 3.764, "c": 6.788}, "sites": [["Mg", "2c", 0.25, 0.25, 0.3411], ["Fe", "2a", 0.75, 0.25, 0], ["Ga", "2c", 0.25, 0.25, 0.7536]], "relaxed_in": "r²SCAN", "starting_structure": "a calculated one from the Alexandria database"}, "values": {"sites": {"Mg": {"Vzz_1e21_V_per_m2": -1.02, "asymmetry": 0.0, "isotope": "25Mg", "quadrupole_coupling_size_MHz": 4.89, "highest_NQR_line_MHz": 1.47}, "Fe": {"Vzz_1e21_V_per_m2": 1.37, "asymmetry": 0.0}, "Ga": {"Vzz_1e21_V_per_m2": -3.47, "asymmetry": 0.0, "Vzz_axis": "along c (towards a neighbouring Mg)", "isotope": "69Ga", "quadrupole_coupling_size_MHz": 14.4, "highest_NQR_line_MHz": 7.18}}}, "ground_state": {"method": "r²SCAN", "program": "dft", "energy_above_hull_meV_per_atom": 95, "magnetic_order": "ferromagnetic"}, "notes_on_the_results": {"notes": ["By Löwdin's projections, Ga's p orbital along the axis of Vzz holds 1.16 electrons, and the two across it 1.02 each on average. These counts move charge from anions to cations, so they compare only between sites with like neighbours, and to about 0.03 electron. In our tests an imbalance of under 0.2 electron followed the gradient poorly.", "At Mg and Fe, a coarser mesh of k-points may change the gradient by up to a quarter, or by 0.04 × 10²¹ V/m² where it is small."]}, "run_times": {"this_property": ["r²SCAN single point with electric field gradients, 2 runs (6 atoms, spin-polarised): 28 s (1,960 k-points) and 46 s (4,096 k-points) on 16 vCPUs (AMD EPYC).", "r²SCAN single point (6 atoms, 1,024 k-points, spin-polarised): 46 s on 4 vCPUs (AMD EPYC).", "Together these used 23 vCPU-minutes."]}}